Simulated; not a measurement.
{"formula": "RbKFe2S4", "space_group": "C2", "property": "magnetic ordering temperature, exchange couplings and magnons", "method": {"name": "r²SCAN linear response, with a classical Monte Carlo", "program": "The DFT code and UppASD 6.0.2", "known_error": "On insulators it came within a fifth of the measured ordering temperature for 10 of 16 in our first test, but within a quarter for only 3 of 11 in a second, where it gave 0.5 to 5 times the measured one."}, "notes": ["The spins are turned slightly, with all the electrons free to relax, and the energy is mapped on E = −Σ J e·e over pairs of unit vectors, so a positive J favours parallel spins.", "The response is on a k-mesh of 105 points, with 92 empty bands and a smearing of 0.05 eV.", "The Curie–Weiss temperature is much rougher than an ordering temperature, and can have the wrong sign where couplings compete.", "A coupling's neighbours are the number of such pairs that an atom of its first site has, on average.", "With the same couplings, quantum spins S would have mean-field and Curie–Weiss temperatures (S + 1)/S times as large as these classical ones.", "For Cr, Mn, Fe and Ni, r²SCAN's couplings are about 1.1 to 1.7 times too strong (judging by Alaei et al., arXiv:2504.15764). Classical spins order too low, which partly hides that in the temperature.", "An element's sites are numbered as they come in the structure.", "The remaining notes are on the crystal's structure and ground state.", "Without a U, the gap in r²SCAN+rVV10 of a compound with moments on an open d shell can be several times too narrow.", "r²SCAN+rVV10 can choose the wrong magnetic order, or give one to a crystal that really has none."], "caution": "Some of these results are doubtful; see the notes after them.", "structure": {"cell": {"a": 7.055, "b": 11.414, "c": 5.419, "beta": 112.82}, "sites": [["Rb", "2a", 0, 0, 0], ["K", "2b", 0, 0.2858, 0.5], ["Fe", "2a", 0, 0.6415, 0], ["Fe", "2b", 0, 0.6477, 0.5], ["S", "4c", 0.192, 0.5354, 0.3522], ["S", "4c", 0.1965, 0.752, 0.8543]], "relaxed_in": "r²SCAN+rVV10", "starting_structure": "a calculated one from the Open Quantum Materials Database"}, "values": {"curie_temperature_K": 296, "mean_field_temperature_K": 2020, "curie_weiss_temperature_K": -2340, "model_keeps_the_order": true, "magnon_bandwidth_meV": 240, "mean_spins_with_what_they_induce_μB": {"Fe1": 4.09, "Fe2": 4.09}, "chief_couplings": [{"pair": "Fe1–Fe2", "distance_Å": 2.71, "neighbours": 2, "spins": "opposed", "J_meV": -273.5}, {"pair": "Fe1–Fe2", "distance_Å": 6.5, "neighbours": 2, "spins": "opposed", "J_meV": -4.6}, {"pair": "Fe1–Fe2", "distance_Å": 7.78, "neighbours": 2, "spins": "opposed", "J_meV": -2.5}, {"pair": "Fe1–Fe1", "distance_Å": 5.42, "neighbours": 2, "spins": "parallel", "J_meV": -18.3}, {"pair": "Fe2–Fe2", "distance_Å": 5.42, "neighbours": 2, "spins": "parallel", "J_meV": -18.0}]}, "ground_state": {"method": "r²SCAN+rVV10", "program": "dft", "energy_above_hull_meV_per_atom": 3, "magnetic_order": "ferrimagnetic"}, "notes_on_the_results": {"notes": ["In this calculation it is an insulator.", "All of one atom's couplings add up to: Fe1 +522, Fe2 +523 meV. In such a sum each counts as positive where it favours this order. The model fades them out between 7 and 14 Å, and each sum is of the faded ones, though the chief couplings are given whole. In the model, parallel spins lie 564 meV per spin above this order, with the structure held.", "In the model this order is stable against every small turn, so no spiral, canting or other order lies lower.", "In one direction its order has next to no stiffness, since its layers or chains are hardly coupled or since couplings cancel, and a lone layer or chain of such spins never quite orders. So the Monte Carlo's figure is only an estimate: the temperature at which the order spreads across the finite sample that was simulated, or across one of its layers. Whether and where the real crystal orders would depend on its anisotropy and on quantum fluctuations, which are left out.", "The magnons are from linear spin-wave theory without anisotropy, and long waves travel at 99 km/s in the fastest direction and 9.9 in the slowest.", "The remaining notes are on the crystal's structure and ground state.", "Its opposed Fe moments are equal, as in an antiferromagnet, and it counts as ferrimagnetic only because no symmetry relates their sites."]}, "run_times": {"this_property": ["r²SCAN single point (8 atoms, 80 k-points, spin-polarised, light settings): 22 s on 4 vCPUs (Intel Xeon).", "r²SCAN single point with exchange couplings (8 atoms, 105 k-points, spin-polarised): 3.1 min on 16 vCPUs (Intel Xeon).", "UppASD, classical Heisenberg Monte Carlo temperature scan with the model's ground state and spin waves (2 spins and 122 couplings per cell, supercells of some thousands of spins): 21 s on 16 vCPUs (AMD EPYC).", "Together these used 57 vCPU-minutes."]}}